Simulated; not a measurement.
{"formula": "Ti3Ni2Pt", "space_group": "P2/m", "property": "plasma frequency and Fermi velocity", "method": {"name": "r²SCAN", "program": "The DFT code and BoltzTraP2 26.3.1", "known_error": "In our tests on 28 metals, its plasma frequencies missed the measured ones by 13% in the median and were mostly too high, most of all in the magnets Fe and FeSn, at 1.7 and 2.6 times the measured."}, "notes": ["BoltzTraP2 interpolated the bands from 612 irreducible k-points. The sums over the Fermi surface are at 300 K, without spin–orbit coupling. The plasma frequency is Drude's, unscreened. All electrons are taken to have one mean free path λ, which isn't calculated. Correlations that make electrons heavier are left out.", "These are the figures of the magnetic order that is given, and can change much with that order.", "The remaining notes are on the crystal's structure and ground state.", "r²SCAN can give a metal moments that are too large, or that the real one lacks, and can choose the wrong order."], "caution": "The crystal's structure or ground state is in some doubt; see the notes after the results.", "values": {"plasma_frequency_eV": 3.41, "rms_fermi_velocity_1e5_m_per_s": 2.79, "resistivity_times_mean_free_path_1e-16_ohm_m2": 12.6, "lowest_plasma_frequency_eV": 2.29, "highest_plasma_frequency_eV": 4.23, "resistivity_times_mean_free_path_along_best_axis_1e-16_ohm_m2": 8.48, "resistivity_times_mean_free_path_along_worst_axis_1e-16_ohm_m2": 25.9, "spin_polarisation_of_current_percent": 37}, "structure": {"cell": {"a": 4.652, "b": 2.78, "c": 6.782, "beta": 105.76}, "sites": [["Ti", "1a", 0, 0, 0], ["Ti", "2m", 0.2738, 0, 0.6446], ["Ni", "2n", 0.2548, 0.5, 0.3275], ["Pt", "1e", 0.5, 0.5, 0]], "relaxed_in": "r²SCAN", "starting_structure": "a calculated one from the Alexandria database"}, "ground_state": {"method": "r²SCAN", "program": "dft", "energy_above_hull_meV_per_atom": 60, "magnetic_order": "ferromagnetic", "kind_of_order_is_decided_in_this_method": false}, "notes_on_the_results": {"notes": ["The plasma frequency is 4.23 eV along b, 3.42 at 4° from the normal to the bc plane and 2.29 at 4° from c, with a root mean square of 3.41.", "The resistivity times λ is 8.48 × 10⁻¹⁶ Ω m² along b, 12.2 at 6° from the normal to the bc plane and 25.9 at 6° from c, with a harmonic mean of 12.6.", "The mean plasma frequency is 2.82 eV for the majority spin and 1.92 eV for the minority spin, which add in squares. In these sums the two spins have 0.47 and 0.33 states per eV and atom, with root-mean-square velocities of 3.00 and 2.46 × 10⁵ m/s. With one relaxation time, the current's spin polarisation is 37%, in favour of the majority spin.", "The remaining notes are on the crystal's structure and ground state.", "The crystal's relaxation began in space group Cmmm with 6 atoms in the primitive cell, and didn't keep that symmetry.", "The magnetic order is undecided, since the lowest states are too close to rank with confidence."]}, "run_times": {"this_property": ["r²SCAN single point with band energies, 3 runs (6 atoms, 1,056 k-points, spin-polarised): from 31 s (bands at 234 k-points) to 42 s (bands at 320 k-points) on 16 vCPUs (Intel Xeon), summing to 1.9 min.", "BoltzTraP2, band interpolation and Boltzmann transport, 2 runs (6 atoms, 15 bands): 7 s (234 irreducible k-points) and 9 s (612 irreducible k-points) on 4 vCPUs (AMD EPYC).", "Together these used 32 vCPU-minutes."]}}